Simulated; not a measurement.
{"material": "amorphous SiO₂/largely crystalline HfO₂ with an oxide layer of 50% Hg and 50% Lu", "family": "dipole layers between amorphous silica and largely crystalline hafnia", "design": {"dopant": "Lu", "codopant": "Hg", "share": 50}, "added_cations_1e14_per_cm2": {"Hg": 3.63, "Lu": 3.63}, "method": "Learned potentials made this structure. NEP89 quenched the two films, and PET-MAD relaxed them, and then, with every mass set to 25 u, melted the middle of the stack at 5000 K, held it at 3200 K for 4.5 ps, cooled it to 1400 K in 9 ps and then to 100 K, and relaxed it. r²SCAN at 500 eV (PAW, Γ point, dipole correction) then relaxed it for up to 12 steps, towards 0.12 eV/Å. Atoms tagged 0 stayed where the potentials put them, and those tagged 2 moved as one body. The undoped stacks' and crystalline oxides' values were calculated beforehand in the DFT code, with the same PAW files. A threshold shift is the vacuum step of a blank, which is the same stack with a layer of HfO₂, less this stack's.", "check_against_measurements": "This method missed its check: for six elements, differences between mean shifts were 0.32 V off, where 0.25 was allowed and predicting no change gives 0.44. That supports a large change's direction, and not its size. The other quantities are unchecked. No measured shift was compared for Hg. No measured shift was compared for Lu.", "limits": "There is no silicon channel, gate metal or fixed charge, and the layer was put at the interface by hand. The potentials have no explicit long-range electrostatics. PET-MAD's energies favour large dipoles more than r²SCAN's do, so it probably exaggerates differences between layers. The slab's free faces can set its gap. The melt's height is fixed by an assumed volume for each oxide, which the added thickness mostly repeats.", "note": "This is one small glass. Its step scatters from glass to glass by 0.6 to 1.2 V, depending on the layer, so only the mean of many is a prediction. A state's shares are as the DFT code divides it among the atoms, and another division would give other shares.", "zero_of_the_shifts": "The blank only adds HfO₂ to HfO₂, which should shift nothing, yet its vacuum step lies 0.26 ± 0.05 V from that of the stack with no layer, for an unknown cause. So the zero of these shifts is unsure by about that much, and those from the blank were mostly more negative than the measured ones.", "r2SCAN": {"vacuum_step_hafnia_less_silica_eV": -1.612, "slab_gap_eV": 1.167, "highest_filled_state_shares": {"Si": 0.02, "O": 0.92, "Hf": 0.01, "Hg": 0.0, "Lu": 0.04}, "lowest_empty_state_shares": {"Si": 0.01, "O": 0.45, "Hf": 0.02, "Hg": 0.5, "Lu": 0.01}, "threshold_shift_V": -0.22, "largest_force_left_eV_per_angstrom": 0.176, "dopants": {"Hg": {"effective_coordination_number": 2.45, "oxygen_bond_angstrom": 2.088, "share_of_its_oxygens_on_Si": 0.8, "share_of_its_oxygens_on_Hf": 0.3}, "Lu": {"effective_coordination_number": 4.98, "oxygen_bond_angstrom": 2.197, "share_of_its_oxygens_on_Si": 0.76, "share_of_its_oxygens_on_Hf": 0.24}}, "Si_O_Si_bridges": 36, "oxygens_on_one_Si": 24, "O_O_bonds": 0}, "structure_from_the_learned_potentials": {"cell_angstrom": [10.5, 10.5, 29.0], "elements": "Si O O O O Si O Si O O O O O O O O Si O O O O Si Si O Si Si Si Si O O O O O O O O O Si O O O Si Si O O O Si O Si Si Si Si O O Si O O O O O O O Si Si O O Si Si O Si O O Hf O O O Hf O O Hf O Hf Hf Hf O O O Hf Hf Hf O O O O O O O O O O O Hf O Hf Hf O O O Hf Hf O Hf O Hf O O O O O Hf Hf O O O O O Hf O O O O Hf Hf O Hf O O O O O O O Hf Hf O O Hg O O Hg O O O Hg Lu Hg O O Lu O Lu Lu", "tags": "111110011001101000000000011101110111111111001001100110110110101100000001212111111121211212121212122122221121111111212222212221112212211122221222111111111111111111", "positions_angstrom": [[2.677, 0.456, 10.934], [5.976, 4.27, 11.389], [2.298, 5.981, 16.412], [3.516, 6.532, 11.347], [5.075, 2.963, 15.998], [8.188, 0.898, 6.71], [1.486, 5.811, 5.061], [3.793, 2.46, 14.97], [8.908, 7.38, 13.734], [5.612, 6.841, 7.058], [10.018, 4.666, 8.32], [8.178, 3.402, 9.916], [0.771, 7.515, 14.937], [2.063, 1.444, 7.681], [8.872, 9.267, 10.198], [3.98, 1.221, 5.732], [5.26, 0.381, 6.303], [0.76, 6.857, 7.376], [5.217, 0.581, 7.904], [10.128, 4.132, 5.814], [8.543, 2.496, 7.037], [6.962, 6.324, 7.856], [1.515, 7.2, 5.97], [6.756, 0.891, 5.898], [4.861, 9.972, 9.012], [2.02, 5.88, 11.123], [9.517, 2.578, 10.316], [9.653, 2.131, 13.144], [9.312, 0.175, 5.736], [3.047, 6.44, 14.022], [0.187, 3.604, 10.94], [4.27, 0.955, 14.685], [3.102, 7.544, 6.184], [2.538, 10.238, 12.368], [9.498, 9.16, 15.741], [4.104, 0.116, 10.259], [6.256, 9.401, 9.628], [1.506, 3.045, 11.812], [1.586, 10.39, 9.867], [10.294, 1.684, 9.167], [6.602, 5.488, 9.183], [7.49, 2.745, 19.174], [1.259, 4.335, 5.774], [4.125, 8.691, 8.319], [1.724, 5.72, 9.554], [7.865, 5.227, 6.991], [2.407, 1.551, 6.051], [8.248, 5.668, 11.281], [9.676, 7.648, 15.256], [0.943, 5.465, 8.197], [9.067, 4.085, 7.069], [7.758, 9.165, 9.039], [7.654, 3.22, 15.879], [0.387, 9.993, 7.6], [1.693, 6.15, 14.936], [9.308, 0.292, 18.128], [1.448, 0.438, 5.355], [9.178, 1.678, 11.632], [3.65, 3.325, 13.662], [7.754, 7.709, 8.289], [0.798, 6.599, 11.842], [8.077, 10.421, 8.055], [7.223, 4.695, 10.493], [6.289, 4.079, 15.792], [0.643, 8.482, 5.418], [5.111, 9.277, 5.979], [0.287, 9.986, 5.977], [4.492, 8.036, 6.862], [2.027, 2.975, 5.317], [0.948, 0.635, 8.601], [1.867, 4.512, 7.278], [2.473, 2.047, 11.009], [8.498, 9.59, 22.4], [8.983, 6.393, 16.062], [4.617, 9.583, 23.887], [4.108, 0.821, 18.27], [10.374, 0.739, 19.763], [9.181, 0.987, 14.146], [3.646, 2.535, 20.379], [9.042, 0.557, 16.081], [5.904, 5.942, 19.676], [4.955, 7.845, 19.761], [0.663, 0.829, 23.498], [10.21, 7.892, 19.762], [7.383, 0.841, 22.117], [0.619, 2.694, 19.665], [0.711, 6.047, 19.896], [5.915, 0.836, 23.511], [7.407, 6.234, 18.35], [3.255, 6.074, 22.406], [8.798, 9.618, 20.307], [1.808, 9.576, 23.925], [3.419, 6.091, 20.31], [4.617, 6.078, 23.888], [3.538, 9.566, 16.646], [1.81, 6.074, 23.925], [0.372, 4.541, 17.787], [7.062, 6.09, 23.939], [1.812, 2.575, 23.924], [3.598, 7.627, 18.358], [4.667, 4.334, 21.923], [0.665, 7.827, 23.502], [4.663, 0.831, 21.926], [0.664, 4.326, 23.501], [2.49, 9.55, 18.468], [6.931, 1.296, 18.651], [4.62, 2.586, 23.88], [8.666, 6.047, 20.17], [4.421, 4.366, 19.819], [10.008, 4.396, 19.688], [0.64, 5.011, 14.486], [5.1, 1.051, 19.879], [2.336, 4.441, 11.852], [2.146, 6.158, 18.386], [9.91, 0.841, 21.914], [0.888, 9.564, 20.1], [9.915, 7.835, 21.918], [4.668, 7.826, 21.928], [9.868, 9.59, 23.872], [5.914, 4.336, 23.513], [8.5, 6.09, 22.406], [6.053, 3.109, 19.829], [7.385, 7.838, 22.121], [7.063, 2.587, 23.933], [7.06, 9.588, 23.93], [1.424, 0.769, 18.267], [1.509, 2.72, 17.637], [6.32, 7.955, 18.157], [2.136, 0.826, 22.11], [9.869, 6.084, 23.879], [8.66, 2.468, 20.283], [8.498, 2.591, 22.402], [3.253, 9.577, 22.408], [3.563, 9.536, 20.223], [7.604, 9.604, 18.556], [8.773, 7.884, 18.365], [9.912, 4.338, 21.917], [2.141, 7.825, 22.116], [7.385, 4.343, 22.122], [2.137, 4.326, 22.111], [1.104, 7.98, 18.206], [9.871, 2.586, 23.874], [5.916, 7.834, 23.515], [3.253, 2.578, 22.403], [7.19, 10.335, 16.562], [6.011, 4.907, 14.405], [8.868, 8.423, 11.971], [3.002, 4.229, 18.41], [6.064, 9.688, 19.92], [6.418, 7.24, 14.784], [8.232, 4.035, 18.459], [0.819, 2.288, 13.057], [6.316, 5.229, 16.97], [3.87, 7.993, 15.396], [9.714, 5.471, 12.722], [3.069, 8.359, 12.072], [2.54, 2.551, 15.993], [9.144, 3.602, 13.59], [5.157, 0.524, 16.462], [10.301, 2.224, 16.524], [9.57, 4.149, 15.885], [4.576, 4.899, 12.794]]}, "structure_after_r2SCAN": {"cell_angstrom": [10.5, 10.5, 29.0], "elements": "Si O O O O Si O Si O O O O O O O O Si O O O O Si Si O Si Si Si Si O O O O O O O O O Si O O O Si Si O O O Si O Si Si Si Si O O Si O O O O O O O Si Si O O Si Si O Si O O Hf O O O Hf O O Hf O Hf Hf Hf O O O Hf Hf Hf O O O O O O O O O O O Hf O Hf Hf O O O Hf Hf O Hf O Hf O O O O O Hf Hf O O O O O Hf O O O O Hf Hf O Hf O O O O O O O Hf Hf O O Hg O O Hg O O O Hg Lu Hg O O Lu O Lu Lu", "tags": "111110011001101000000000011101110111111111001001100110110110101100000001212111111121211212121212122122221121111111212222212221112212211122221222111111111111111111", "positions_angstrom": [[2.665, 0.396, 10.918], [6.023, 4.279, 11.451], [2.364, 5.59, 16.446], [3.548, 6.437, 11.404], [5.12, 2.682, 16.043], [8.188, 0.898, 6.71], [1.486, 5.811, 5.061], [3.866, 2.162, 14.982], [9.128, 7.273, 13.606], [5.612, 6.841, 7.058], [10.018, 4.666, 8.32], [8.177, 3.367, 9.953], [0.911, 7.219, 15.004], [2.063, 1.444, 7.681], [8.901, 9.259, 10.164], [3.98, 1.221, 5.732], [5.26, 0.381, 6.303], [0.76, 6.857, 7.376], [5.217, 0.581, 7.904], [10.128, 4.132, 5.814], [8.543, 2.496, 7.037], [6.962, 6.324, 7.856], [1.515, 7.2, 5.97], [6.756, 0.891, 5.898], [4.861, 9.972, 9.012], [2.058, 5.776, 11.139], [9.506, 2.529, 10.337], [9.666, 1.962, 13.142], [9.312, 0.175, 5.736], [3.15, 6.22, 14.108], [0.166, 3.56, 11.013], [4.403, 0.672, 14.722], [3.102, 7.544, 6.184], [2.52, 10.157, 12.345], [9.678, 8.925, 15.703], [4.104, 0.092, 10.27], [6.259, 9.399, 9.628], [1.504, 2.956, 11.832], [1.576, 10.346, 9.851], [10.307, 1.685, 9.18], [6.62, 5.478, 9.195], [7.544, 2.329, 19.203], [1.259, 4.335, 5.774], [4.125, 8.691, 8.319], [1.736, 5.658, 9.573], [7.865, 5.227, 6.991], [2.407, 1.551, 6.051], [8.292, 5.638, 11.276], [9.801, 7.442, 15.124], [0.943, 5.465, 8.197], [9.067, 4.085, 7.069], [7.758, 9.164, 9.031], [7.692, 3.049, 15.883], [0.387, 9.993, 7.6], [1.772, 5.815, 14.979], [9.334, -0.066, 18.123], [1.448, 0.438, 5.355], [9.181, 1.576, 11.622], [3.786, 3.107, 13.718], [7.754, 7.709, 8.289], [0.855, 6.492, 11.889], [8.077, 10.421, 8.055], [7.244, 4.685, 10.496], [6.292, 3.825, 15.922], [0.643, 8.482, 5.418], [5.111, 9.277, 5.979], [0.287, 9.986, 5.977], [4.492, 8.036, 6.862], [2.027, 2.975, 5.317], [0.948, 0.635, 8.601], [1.867, 4.512, 7.278], [2.457, 1.988, 10.992], [8.574, 9.18, 22.444], [9.007, 6.192, 15.868], [4.693, 9.173, 23.93], [4.126, 0.445, 18.325], [10.412, 0.356, 19.787], [9.217, 0.802, 14.15], [3.712, 2.13, 20.408], [9.119, 0.257, 16.067], [5.974, 5.633, 19.882], [4.972, 7.475, 19.804], [0.739, 0.419, 23.541], [10.302, 7.512, 19.826], [7.458, 0.431, 22.16], [0.684, 2.298, 19.689], [0.781, 5.656, 19.949], [5.99, 0.426, 23.554], [7.478, 5.75, 18.652], [3.331, 5.664, 22.45], [8.885, 9.226, 20.303], [1.884, 9.166, 23.968], [3.481, 5.695, 20.314], [4.693, 5.668, 23.931], [3.708, 9.257, 16.678], [1.885, 5.664, 23.968], [0.42, 4.196, 17.822], [7.138, 5.68, 23.982], [1.888, 2.165, 23.967], [3.638, 7.289, 18.388], [4.743, 3.924, 21.966], [0.741, 7.417, 23.545], [4.739, 0.421, 21.969], [0.74, 3.917, 23.544], [2.53, 9.2, 18.539], [6.943, 0.924, 18.591], [4.696, 2.176, 23.923], [8.754, 5.613, 20.284], [4.464, 3.946, 19.875], [10.111, 3.993, 19.751], [0.724, 4.729, 14.459], [5.142, 0.639, 19.924], [2.378, 4.335, 11.899], [2.199, 5.767, 18.429], [9.986, 0.431, 21.957], [0.98, 9.198, 20.114], [9.99, 7.425, 21.961], [4.743, 7.416, 21.972], [9.943, 9.18, 23.915], [5.99, 3.926, 23.556], [8.576, 5.68, 22.449], [6.12, 2.718, 19.871], [7.461, 7.428, 22.164], [7.139, 2.178, 23.976], [7.136, 9.178, 23.973], [1.446, 0.388, 18.248], [1.566, 2.352, 17.646], [6.383, 7.499, 18.03], [2.212, 0.416, 22.153], [9.944, 5.675, 23.922], [8.708, 1.994, 20.293], [8.574, 2.181, 22.445], [3.329, 9.167, 22.451], [3.65, 9.177, 20.261], [7.704, 9.181, 18.539], [8.804, 7.406, 18.461], [9.988, 3.928, 21.96], [2.216, 7.415, 22.16], [7.461, 3.933, 22.165], [2.212, 3.916, 22.154], [1.151, 7.595, 18.246], [9.946, 2.176, 23.917], [5.992, 7.424, 23.558], [3.329, 2.168, 22.446], [7.265, 9.884, 16.518], [5.969, 4.916, 14.691], [8.982, 8.333, 11.878], [3.046, 3.827, 18.453], [6.143, 9.246, 19.847], [6.655, 6.775, 15.81], [8.282, 3.67, 18.566], [0.831, 2.137, 13.049], [6.277, 4.794, 17.251], [3.626, 7.785, 15.401], [9.76, 5.293, 12.667], [3.083, 8.295, 12.019], [2.602, 2.206, 15.996], [9.154, 3.424, 13.616], [5.276, 0.277, 16.535], [10.332, 1.921, 16.532], [9.66, 3.859, 15.845], [4.586, 4.774, 12.859]]}, "run_times": ["melt and quench of 2 cells with the learned potential PET-MAD, 64 runs (162 atoms): 2,402 to 5,779 s each on 4 vCPUs (AMD EPYC, Intel Xeon).", "r²SCAN relaxation, 122 runs (162 atoms): 155 to 1,559 s each on 16 vCPUs (AMD EPYC, Intel Xeon).", "HSE06 single point, 3 runs (162 atoms): 502 to 911 s each on 16 vCPUs (AMD EPYC, Intel Xeon)."]}